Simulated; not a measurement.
{"formula": "Rb2SrBr4", "space_group": "Pbam", "property": "Bader charges", "method": {"name": "r²SCAN+rVV10, with Bader's analysis of the density", "program": "our DFT code", "known_error": "In our tests on over 100 crystals, our DFT code's and VASP's mean charges of an element differed by 0.01 e in the median, and by about 0.3 e at most, in perchlorates, where our DFT code's match a calculation with all the electrons."}, "notes": ["A Bader charge is not an oxidation state: in a salt it's usually smaller, and in an alloy it also counts how the atoms share the space.", "Our own script averages the atoms' charges, and gives any maximum of the density on a bond between two like atoms of a non-metal or metalloid to those atoms.", "The remaining notes are on the crystal's structure and ground state.", "The gap of a halide in r²SCAN+rVV10 is typically 25 to 35% too narrow, by our tests."], "values": {"mean_charges_e": {"Rb": 0.84, "Sr": 1.59, "Br": -0.82}, "mean_basin_volumes_Å3": {"Rb": 28.3, "Sr": 19.9, "Br": 44.5}}, "structure": {"cell": {"a": 8.459, "b": 13.444, "c": 4.723}, "sites": [["Rb", "4g", 0.0806, 0.3194, 0], ["Sr", "2b", 0, 0, 0.5], ["Br", "4g", 0.2225, 0.052, 0], ["Br", "4h", 0.138, 0.7951, 0.5]], "relaxed_in": "r²SCAN+rVV10", "starting_structure": "a calculated one from the Alexandria database"}, "ground_state": {"method": "r²SCAN+rVV10", "program": "our DFT code", "energy_above_hull_meV_per_atom": 12, "magnetic_order": "none"}, "notes_on_the_results": {"notes": ["The basins leave out 5% of the cell, where the density is under 0.001 electrons per bohr³."]}, "run_times": {"this_property": ["Our DFT code, r²SCAN+rVV10 single point with Bader charges (14 atoms, 72 k-points): 45 s on 4 vCPUs (Intel Xeon)."]}}